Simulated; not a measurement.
{"formula": "ZrNb4Ir5", "space_group": "P4/mmm", "property": "electric field gradients and quadrupole couplings", "method": {"name": "r²SCAN", "program": "dft", "known_error": "These runs use's own PAW data, which differ from the ground state's."}, "notes": ["The gradients are for atoms at rest. Vzz is the tensor's principal value of largest size. A coupling is the size of eQVzz/h, for the isotope's tabulated quadrupole moment Q (Stone, IAEA, INDC(NDS)-0833, 2021). A site's number counts its element's sites in the structure's order.", "Spin–orbit coupling is left out, which can move the gradients at and beside Ir. In our tests it moved some heavy elements' by next to nothing, and Bi's in Bi₂Se₃ by over half."], "caution": "Some of these results are doubtful; see the notes after them.", "values": {"sites": {"Zr": {"Vzz_1e21_V_per_m2": -7.41, "asymmetry": 0.0, "isotope": "91Zr", "quadrupole_coupling_size_MHz": 31.5, "highest_NQR_line_MHz": 9.46}, "Nb1": {"Vzz_1e21_V_per_m2": 0.27, "asymmetry": 0.0, "isotope": "93Nb", "quadrupole_coupling_size_MHz": 2.12, "highest_NQR_line_MHz": 0.354}, "Nb2": {"Vzz_1e21_V_per_m2": null}, "Ir1": {"Vzz_1e21_V_per_m2": 2.91, "asymmetry": 0.0, "Vzz_axis": "along c", "isotope": "191Ir", "quadrupole_coupling_size_MHz": 57.4, "highest_NQR_line_MHz": 28.7}, "Ir2": {"Vzz_1e21_V_per_m2": 9.58, "asymmetry": 0.0, "Vzz_axis": "along c", "isotope": "191Ir", "quadrupole_coupling_size_MHz": 189, "highest_NQR_line_MHz": 94.6}, "Ir3": {"Vzz_1e21_V_per_m2": 4.36, "asymmetry": 0.0, "Vzz_axis": "along c", "isotope": "191Ir", "quadrupole_coupling_size_MHz": 86.0, "highest_NQR_line_MHz": 43.0}}}, "structure": {"cell": {"a": 2.902, "c": 19.202}, "sites": [["Zr", "1a", 0, 0, 0], ["Nb", "2g", 0, 0, 0.2014], ["Nb", "2g", 0, 0, 0.4006], ["Ir", "1d", 0.5, 0.5, 0.5], ["Ir", "2h", 0.5, 0.5, 0.1049], ["Ir", "2h", 0.5, 0.5, 0.3005]], "relaxed_in": "r²SCAN", "starting_structure": "a calculated one from the Alexandria database"}, "ground_state": {"method": "r²SCAN", "program": "dft", "energy_above_hull_meV_per_atom": 56, "magnetic_order": "none"}, "notes_on_the_results": {"notes": ["In 10²¹ V/m², Vzz comes out as −0.07 (asymmetry 0.00) at Nb2. That isn't given as a value, since it changes much with the k-points.", "At Ir1, a coarser mesh of k-points changes the gradient by 6%.", "At Ir3, a coarser mesh of k-points changes the gradient by 5%.", "By Löwdin's projections in the DFT code, Ir1's d orbitals hold 7.91 electrons, and dxy + dx²−y² − (dxz + dyz)/2 − dz² is −0.02, with z along the axis of Vzz; Ir2's d orbitals hold 7.94 electrons, and dxy + dx²−y² − (dxz + dyz)/2 − dz² is −0.01, with z along the axis of Vzz; Ir3's d orbitals hold 7.91 electrons, and dxy + dx²−y² − (dxz + dyz)/2 − dz² is −0.02, with z along the axis of Vzz. These counts move charge from anions to cations, so they compare only between sites with like neighbours, and to about 0.03 electron. A positive imbalance makes Vzz more positive, but uneven p orbitals, which aren't counted, often outweigh it.", "The gradient at Ir1, Ir2 and Ir3 is less sure than the known error says.", "At Zr and Nb1, a coarser mesh of k-points may change the gradient by up to a quarter, or by 0.04 × 10²¹ V/m² where it is small."]}, "run_times": {"this_property": ["r²SCAN single point with electric field gradients (10 atoms, 2,352 k-points): 2.3 min on 4 vCPUs (Intel Xeon).", "r²SCAN single point with electric field gradients on a coarser k-mesh as a check (10 atoms, 1,156 k-points): 33 s on 4 vCPUs (Intel Xeon).", "r²SCAN single point (10 atoms, 576 k-points): 29 s on 4 vCPUs (AMD EPYC).", "Together these used 13 vCPU-minutes."]}}